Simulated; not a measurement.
{"formula": "MgTe", "space_group": "R-3m", "property": "phonon spectrum", "method": {"name": "harmonic phonons by finite displacements in r²SCAN+rVV10", "program": "The DFT code for the forces and phonopy 4.13 for the interpolation, with our own scripts for the force constants and sums", "known_error": "In our tests of r²SCAN on insulators without moments, the highest optical frequency at Γ, without any longitudinal shift, was typically 1.3% from the measured one (91 crystals) and the entropy at 298 K 1.2% (62), with nine in ten within about 6 and 4%, but one soft polar mode was 30% too low."}, "notes": ["The force constants are from frozen waves at 8 distinct wavevectors, on a superlattice that is at least 17 Å across.", "The LO–TO splitting is from Born charges and ε∞ found by perturbation theory with r²SCAN.", "The optical frequencies at Γ are without the shift of the longitudinal modes.", "The sums over the modes are given whether or not the crystal survives to each temperature, and leave out anharmonicity and thermal expansion.", "An instability between the calculated wavevectors could be missed, as could a weak one to a uniform strain.", "The Debye temperature is that of a Debye spectrum with the same mean frequency, and can lie far from the usual one, which rests on the sound waves.", "The dispersion's lines are in the reciprocal axes of the conventional cell, and run from Γ up to the wave that doubles the primitive cell. A point with * is interpolated, which is least sure for the lowest branches, and can make a real mode imaginary. At ζ = 0 the longitudinal modes have their shift for that direction.", "Wavevectors q are in the reciprocal axes of the conventional cell.", "The values leave out spin–orbit coupling.", "The remaining notes are on the crystal's structure and ground state.", "The gap in r²SCAN+rVV10 is typically 20 to 30% too narrow, by our tests.", "With spin–orbit coupling a gap in r²SCAN+rVV10 is usually too narrow, so it needn't be nearer the real one than the gap without."], "caution": "The crystal's structure or ground state is in some doubt; see the notes after the results.", "values": {"has_imaginary_modes": false, "highest_frequency_cm-1": 302, "optical_frequencies_at_gamma_cm-1": [63, 63, 106, 203, 230, 248, 248, 258, 258], "highest_longitudinal_frequency_at_gamma_cm-1": 298, "frequencies_at_zone_boundary_cm-1": {"q = (0, 0, 3/2)": [17, 17, 36, 62, 62, 102, 201, 248, 248, 257, 258, 258], "q = (0, 1/2, 1)": [34, 54, 71, 80, 113, 117, 191, 194, 235, 253, 294, 301], "q = (1/2, 0, 1/2)": [40, 59, 76, 79, 111, 116, 191, 195, 235, 252, 281, 298]}, "dispersion_cm-1": {"(ζ, 0, 0)": {"ζ = 0": [0, 0, 0, 63, 63, 106, 203, 230, 248, 258, 258, 298], "ζ = 3/8*": [36, 49, 77, 78, 104, 114, 191, 197, 235, 254, 284, 298], "ζ = 3/4": [35, 40, 64, 72, 93, 107, 192, 208, 240, 254, 276, 296], "ζ = 9/8*": [21, 29, 42, 66, 75, 104, 197, 229, 246, 256, 264, 280], "ζ = 3/2": [34, 54, 71, 80, 113, 117, 191, 194, 235, 253, 294, 301]}, "(ζ, ζ, 0)": {"ζ = 0": [0, 0, 0, 63, 63, 106, 203, 230, 248, 258, 258, 298], "ζ = 1/6*": [36, 45, 69, 80, 92, 109, 193, 199, 243, 255, 281, 294], "ζ = 1/4": [49, 60, 73, 92, 105, 114, 190, 192, 235, 255, 283, 288], "ζ = 1/3*": [59, 64, 67, 98, 112, 114, 186, 192, 230, 254, 284, 287], "ζ = 1/2": [34, 54, 71, 80, 113, 117, 191, 194, 235, 253, 294, 301]}, "(0, 0, ζ)": {"ζ = 0": [0, 0, 0, 63, 63, 106, 203, 248, 248, 255, 258, 258], "ζ = 3/8*": [7, 7, 13, 63, 63, 106, 203, 248, 248, 255, 258, 258], "ζ = 3/4*": [13, 13, 24, 62, 62, 105, 202, 248, 248, 256, 258, 258], "ζ = 9/8*": [16, 16, 33, 62, 62, 103, 201, 248, 248, 256, 258, 258], "ζ = 3/2": [17, 17, 36, 62, 62, 102, 201, 248, 248, 257, 258, 258]}}, "density_of_states": {"bin_width_cm-1": 20, "percent_of_modes": [1, 6, 10, 12, 7, 13, 0, 0, 0, 14, 2, 6, 11, 2, 14, 0]}, "mean_frequency_cm-1": 159, "mean_frequency_by_element_cm-1": {"Mg": 225, "Te": 92}, "debye_temperature_of_the_mean_frequency_K": 304, "widest_gap_cm-1": 68, "branch_groups": [{"branches": 6, "range_cm-1": [0, 118], "kinetic_energy_percent": {"Te": 90, "Mg": 10}}, {"branches": 6, "range_cm-1": [186, 302], "kinetic_energy_percent": {"Mg": 90, "Te": 10}}], "zero_point_energy_meV_per_atom": 29.5, "vibrational_free_energy_meV_per_atom": {"50 K": 28, "100 K": 23, "200 K": -1, "298 K": -35, "600 K": -182, "1000 K": -437}, "vibrational_entropy_J_per_K_mol_atoms": {"50 K": 6.5, "100 K": 15.3, "200 K": 28.7, "298 K": 37.8, "600 K": 54.7, "1000 K": 67.3}, "isochoric_heat_capacity_J_per_K_mol_atoms": {"50 K": 9.3, "100 K": 16.2, "200 K": 21.8, "298 K": 23.4, "600 K": 24.6, "1000 K": 24.8}, "isochoric_specific_heat_at_298_K_J_per_g_K": 0.309, "mean_on_site_force_constant_N_per_m": {"Mg": 79, "Te": 88}, "rms_displacement_along_one_axis_at_298_K_Å": {"Mg": 0.144, "Te": 0.136}, "rms_displacement_along_one_axis_at_0_K_Å": {"Mg": 0.063, "Te": 0.045}, "rms_displacement_by_axis_at_298_K_Å": {"Mg": {"c": 0.155, "perpendicular to c": 0.139}, "Te": {"c": 0.141, "perpendicular to c": 0.134}}}, "measured": ["Measured on MgTe (phase not stated): standard entropy 74.5 J/(mol K) (298 K).", "Measured on MgTe (hexagonal, P63mc): standard entropy 74.5 J/(mol K) (298 K).", "Measured on MgTe (phase not stated): standard entropy 74.5 J/(mol K), or 37.2 J/(K·mol of atoms) (298 K).", "Measured on MgTe (phase not stated): zone-centre LO phonon 292 cm⁻¹ (300 K, Raman spectroscopy)."], "structure": {"cell": {"a": 4.633, "c": 21.358}, "sites": [["Mg", "6c", 0, 0, 0.1173], ["Te", "6c", 0, 0, 0.2526]], "relaxed_in": "r²SCAN+rVV10", "starting_structure": "a calculated one from the Alexandria database"}, "ground_state": {"method": "r²SCAN+rVV10", "program": "dft", "energy_above_hull_meV_per_atom": 71, "magnetic_order": "none"}, "notes_on_the_results": {"notes": ["The zone's boundary is listed only where a wave doubles the cell. The softest mode there has 84% of its kinetic energy on Te and 16% on Mg, and moves the atoms mostly perpendicular to c.", "The remaining notes are on the crystal's structure and ground state.", "The crystal lies 71 meV per atom above another structure of this formula, a measured one (COD 1538744) in space group P6_3mc."]}, "run_times": {"this_property": ["r²SCAN+rVV10 single point, 5 runs (4 atoms, 256 k-points): 11 to 35 s each on 4 vCPUs (Intel Xeon), summing to 2.4 min.", "r²SCAN+rVV10 single point, 24 runs: from 6 s (8 atoms, 128 k-points) to 44 s (16 atoms, 64 k-points) on 16 vCPUs, summing to 8.1 min.", "r²SCAN DFPT permittivity and Born charges with their ground state (4 atoms, 108 k-points, further k-points of its own for the field's response): 78 s on 4 vCPUs (Intel Xeon).", "phonopy, phonon spectrum and thermal properties from given force constants (4 atoms): 1 s on 4 vCPUs (AMD EPYC).", "phonopy, phonon density of states from given force constants (4 atoms): 1 s on 4 vCPUs (AMD EPYC).", "phonopy, phonon dispersion from given force constants (4 atoms): 1 s on 4 vCPUs (AMD EPYC).", "Together these used 2.4 vCPU-hours."]}}